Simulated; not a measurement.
{"formula": "Nb21S8", "space_group": "I4/m", "property": "vacancy", "of": {"defect": "S vacancy", "site": ["S", "8h", 0.0643, 0.1371, 0], "charge": 0}, "method": {"name": "r²SCAN supercell, relaxed in a fixed cell", "program": "dft", "known_error": "In 25 pure metals the vacancy's energy was 0.3 eV from the measured one on average and up to 1.1 eV off; no alloy or metallic compound was checked, and of magnetic compounds only two oxides, whose O vacancies were 0.3 and 0.9 eV too high."}, "notes": ["It is in a supercell of 87 atoms that repeats every 10.1 Å.", "In the compound the chemical potential of S is at most its element's, and wherever it is lower, the vacancy costs less by as much.", "An element's sites are numbered in the order in which the structure lists them."], "values": {"formation_energy_with_its_atom_put_in_its_element_eV": 3.54, "the_same_with_no_atom_moved_eV": 3.89, "element_as": "orthorhombic S₈ (space group Fddd)", "change_of_net_moment_muB": 0.0}, "structure": {"cell": {"a": 16.84, "c": 3.369}, "sites": [["Nb", "2a", 0, 0, 0], ["Nb", "8h", 0.0198, 0.2775, 0], ["Nb", "8h", 0.0816, 0.5497, 0], ["Nb", "8h", 0.1852, 0.3838, 0], ["Nb", "8h", 0.1909, 0.8015, 0], ["Nb", "8h", 0.3656, 0.4516, 0], ["S", "8h", 0.0643, 0.1371, 0], ["S", "8h", 0.2129, 0.6356, 0]], "relaxed_in": "r²SCAN", "starting_structure": "a calculated one from the Materials Project"}, "ground_state": {"method": "r²SCAN", "program": "dft", "energy_above_hull_meV_per_atom": 7, "magnetic_order": "none"}, "notes_on_the_results": {"notes": ["Of the sites that DFT relaxed, the cheapest is S1.", "Relaxing moves the nearest atoms: 7 Nb by between 0.12 Å inwards and 0.01 Å outwards.", "A learned potential (PET-OMat) gave DFT its first guesses, and found no other low minimum by pushing the atoms around this vacancy. Also relaxed: S2, 0.22 eV higher (its largest move is Nb's 0.09 Å). That comparison is only on the relaxation's coarser k-points."]}, "run_times": {"this_property": ["The learned potential PET-OMat, relaxations of a supercell with a vacancy (86 atoms, 2 defect positions): 52 s on 16 vCPUs (AMD EPYC).", "r²SCAN relaxation in a fixed cell, 3 runs (3×3×3 k-mesh): from 2.3 min (87 atoms, 5 steps) to 3.4 min (86 atoms, 6 steps) on 16 vCPUs (AMD EPYC), summing to 9.0 min.", "r²SCAN single point, 9 runs: from 15 s (29 atoms, 81 k-points) to 4.0 min (86 atoms, 3×3×3 k-mesh, spin-polarised) on 16 vCPUs, summing to 25 min.", "Together these used 9.4 vCPU-hours.", "Its runs, timed or not, include those on the perfect crystal, but not any shared ones behind its element's energy."]}}